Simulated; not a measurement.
{"fragment": "N", "formula": "N", "covered_by": "PF3*, 3 in the cell, or 2.9 a nm²", "face": "Ir(111)", "about": "Part of a network of reactions for the thermal atomic layer deposition of Ir on itself. The slab was cut from the crystal at rev-vdW-DF2's lattice (a = 3.859 Å), and is 11.1 Å thick, with its lowest 67% of atoms held. In rev-vdW-DF2's tests of this slab with Cl, CO and an adatom, a finer k-mesh than the energies' moved an energy of adsorption by up to 0.02 eV (1.0%), a wider cell (where the site was the same) by 0.05 eV (2.3%), and more held layers by 0.06 eV (2.9%), where the percentages are of those energies' mean size.", "method": "Plane-wave PAW DFT in our DFT code. rev-vdW-DF2 made the structures and vibrations, from starts that learned potentials proposed, and r²SCAN+rVV10, optB88-vdW and RPBE are single points on those structures. optB88-vdW is close kin to rev-vdW-DF2, so their agreement shows little. RPBE has no dispersion, so it binds large fragments too weakly, to the slab and to each other. A star marks what is adsorbed. Energies are electronic, with no zero-point energy unless they say so. PET-MAD ran with D3 dispersion. The slab is Ir96, with its lowest 64 atoms held, in a cell of 1.03 nm² by 27.5 Å, with a dipole correction. Its k-mesh is 2×2 shifted for structures and 3×3 shifted for energies, which are extrapolated from a Gaussian smearing of 0.2 eV. Each energy had a search for lower electronic states. rev-vdW-DF2's also tested for a magnet, and the other methods have spin only where it found one. In a bond or a structure the slab's atoms are marked (s) and the layer's (l), and z is from the slab's highest atom under the layer alone. Atoms count as bonded within 1.22 times the sum of their covalent radii plus 0.1 Å, and hollows of different stacking aren't told apart. Wavenumbers are with the slab held still, so by the reduced mass the stretch of a bond to one of its atoms is too low, by up to about half where that atom is much the lighter. The layer is held still too, so the stretch of a heavy atom's bond to one of its light atoms can be several times too low. The layer's copies are spectators, and whatever the equation names is added to them. Every structure has that same count, which stay whole on the slab but are arranged anew, and its energy is taken against the layer alone, as its own search arranged it, which needn't be the lowest way. What is added can squeeze the spectators into the rest of a small cell, which can cost more than on a wide face at this coverage. Only a metal atom that is added, bare or in a complex, may bond to spectators, and not if one of its ligands is their like. Any other bond to one counts as another species, and so as another step. Whether such a layer would form, or last at a process's temperature, isn't tested here.", "the_layer_alone_in_rev-vdW-DF2": {"copies_by_their_bonds": {"P to 1 Ir": 3}}, "known_errors": ["Against 9 binding energies of H, O and small molecules on Ru, Rh and Ir, derived from measurements, the mean absolute error was 0.33 eV (29% of the mean size) in rev-vdW-DF2, 0.49 (43%) in r²SCAN+rVV10, 0.33 (29%) in optB88-vdW and 0.29 (25%) in RPBE. In rev-vdW-DF2, all of them were too strong. RPBE's error is mostly that of NH₃ and two alkanes, which it binds too weakly or not at all. In rev-vdW-DF2, 7 differences between them of over 0.2 eV (0.61 on average) were 25% off, and 100% had the right sign. So rev-vdW-DF2 missed our pass mark (0.2 eV and 25%, with differences under 50% off and 85% right in sign). Trends between faces are barely tested. No measured case had a halogen, a precursor or a large ligand, or was on Mo or a compound.", "That check is of clean faces. Among spectators only two values were checked, water's binding among O on Ru and CO's barrier to burning among O on Rh (with 0.44 of a layer, against the measured 0.5), and the mean absolute error was 0.18 eV (20% of the mean size) in rev-vdW-DF2, 0.33 (37%) in r²SCAN+rVV10, 0.18 (21%) in optB88-vdW and 0.27 (30%) in RPBE. These are too few for a pass.", "A lower arrangement may exist. A fragment that is no step's reactant has seldom had such a start.", "Of 161 random states and tops on covered faces, a search twice as long from another seed found one lower by over 0.1 eV for 29 (18%), by 1.12 eV at most, and only a higher one for 25. It found one for 1 of the 2 that had none.", "In 14 random cases with no spin in the narrower cells, VASP's r²SCAN+rVV10 gave the saddles' heights over their two ends within 0.008 eV of this program's on average (1.0% of their mean size), and 0.04 eV at worst."], "search": "The learned potential PET-MAD relaxed 72 starts, and then 32 changes to the lowest. Some were set aside, as it bonded to a spectator (5 starts). Another learned potential relaxed the lowest again. DFT relaxed 5 of the proposed structures.", "reaction": "NH3(g) → N* + 1.5 H2(g)", "its_energy_eV": {"covered": {"rev-vdW-DF2": 0.56, "r²SCAN+rVV10": 0.62, "optB88-vdW": 0.55, "RPBE": 0.94, "range": "0.39 eV, 58% of their mean size (0.07 eV without RPBE)", "signs": "agree"}, "clean": {"rev-vdW-DF2": 0.49, "r²SCAN+rVV10": 0.52, "optB88-vdW": 0.51, "RPBE": 0.91}}, "rise_from_the_clean_face_eV": {"rev-vdW-DF2": 0.06, "r²SCAN+rVV10": 0.1, "optB88-vdW": 0.04, "RPBE": 0.04, "range": "0.06 eV, of values near zero (0.06 eV without RPBE)", "signs": "agree"}, "in_rev-vdW-DF2": {"bonded": "N to 3 Ir", "bonded_on_the_clean_face": "N to 3 Ir", "bonds_to_the_slab_Å": {"N1–Ir(s)": [1.94, 1.95, 1.96]}, "bader_charge_e": -0.74, "work_function_eV": {"the_layer_alone": 5.55, "with_it": 5.54}, "wavenumbers_cm-1": "456 465 544", "to_the_nearest_spectators_Å": ["N1–F(l) 3.56", "N1–P(l) 4.38", "N1–F(l) 4.81"], "structure_Å": "N1 0.00 0.00 0.92; Ir(s) -1.42 -0.80 -0.16; Ir(s) 1.40 -0.81 -0.17; Ir(s) -0.01 1.64 -0.15; F(l) 1.95 -2.15 2.97; P(l) -2.75 -3.18 2.16; F(l) -4.09 1.53 2.92"}, "run_times": ["a search for a fragment's layers with the learned potential PET-MAD (128 atoms): 2,328 s on 16 vCPUs (AMD EPYC).", "anneals by molecular dynamics, and relaxations with a learned potential, and not DFT (108 atoms): 124 s on one shared H100.", "relaxations with a learned potential, and not DFT, 2 runs (108 to 109 atoms): 1 to 2 s each on one shared H100.", "rev-vdW-DF2 relaxation of a slab in our DFT code, 10 runs (108 to 109 atoms): 72 to 339 s each on 16 vCPUs (AMD EPYC, Intel Xeon).", "rev-vdW-DF2 single point on a slab in our DFT code, with a search for lower electronic states, 3 runs (108 to 109 atoms): 36 to 728 s each on 16 vCPUs (AMD EPYC, Intel Xeon).", "a search for a fragment's poses with the learned potential PET-MAD (97 atoms): 43 s on 16 vCPUs (AMD EPYC).", "a search for a fragment's poses among spectators with the learned potential PET-MAD (109 atoms): 277 s on 16 vCPUs (AMD EPYC).", "r²SCAN+rVV10 single point on a slab in our DFT code, with a search for lower electronic states, 2 runs (108 to 109 atoms): 249 to 253 s each on 16 vCPUs (AMD EPYC).", "optB88-vdW single point on a slab in our DFT code, with a search for lower electronic states, 2 runs (108 to 109 atoms): 64 to 171 s each on 16 vCPUs (AMD EPYC, Intel Xeon).", "RPBE single point on a slab in our DFT code, with a search for lower electronic states, 2 runs (108 to 109 atoms): 51 to 71 s each on 16 vCPUs (AMD EPYC).", "rev-vdW-DF2 force constants of an adsorbate by finite differences in our DFT code (109 atoms): 146 s on 16 vCPUs (AMD EPYC)."]}